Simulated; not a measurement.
{"formula": "K2ZnTe2", "space_group": "Ibam", "property": "phonon spectrum", "method": {"name": "harmonic phonons by finite displacements in r²SCAN+rVV10", "program": "The DFT code for the forces and phonopy 4.13 for the interpolation, with our own scripts for the force constants and sums", "known_error": "In our tests of r²SCAN on insulators without moments, the highest optical frequency at Γ, without any longitudinal shift, was typically 1.3% from the measured one (91 crystals) and the entropy at 298 K 1.2% (62), with nine in ten within about 6 and 4%, but one soft polar mode was 30% too low."}, "notes": ["The force constants are from frozen waves at 5 distinct wavevectors, on a superlattice that is at least 13 Å across.", "The LO–TO splitting is from Born charges and ε∞ found by perturbation theory with r²SCAN.", "The sums over the modes are given whether or not the crystal survives to each temperature, and leave out anharmonicity and thermal expansion.", "An instability between the calculated wavevectors could be missed, as could a weak one to a uniform strain.", "The Debye temperature is that of a Debye spectrum with the same mean frequency, and can lie far from the usual one, which rests on the sound waves.", "The dispersion's lines are in the reciprocal axes of the conventional cell, and run from Γ up to the wave that doubles the primitive cell. A point with * is interpolated, which is least sure for the lowest branches, and can make a real mode imaginary. At ζ = 0 the longitudinal modes have their shift for that direction.", "Wavevectors q are in the reciprocal axes of the conventional cell. After ≡ comes the shortest equivalent one.", "The values leave out spin–orbit coupling.", "The remaining notes are on the crystal's structure and ground state.", "The gap in r²SCAN+rVV10 is typically 20 to 30% too narrow, by our tests.", "With spin–orbit coupling a gap in r²SCAN+rVV10 is usually too narrow, so it needn't be nearer the real one than the gap without."], "structure": {"cell": {"a": 7.217, "b": 13.979, "c": 6.883}, "sites": [["K", "8j", 0.1841, 0.359, 0], ["Zn", "4a", 0, 0, 0.25], ["Te", "8j", 0.1959, 0.1076, 0]], "relaxed_in": "r²SCAN+rVV10", "starting_structure": "a calculated one from the Materials Project"}, "values": {"has_imaginary_modes": false, "highest_frequency_cm-1": 195, "optical_frequencies_at_gamma_cm-1": [50, 58, 69, 69, 74, 75, 81, 90, 92, 93, 98, 99, 104, 106, 106, 118, 118, 120, 123, 129, 138, 140, 142, 146, 165, 170, 190], "frequencies_at_zone_boundary_cm-1": {"q = (0, 0, 1) ≡ (0, 1, 0)": [17, 21, 29, 51, 61, 65, 68, 69, 71, 84, 89, 96, 98, 99, 100, 100, 102, 105, 118, 121, 125, 127, 131, 137, 140, 141, 147, 169, 182, 190], "q = (1/2, 1/2, 0)": [28, 35, 43, 53, 61, 64, 69, 75, 76, 80, 82, 86, 93, 100, 101, 102, 106, 111, 119, 121, 124, 125, 129, 138, 141, 143, 147, 169, 175, 195], "q = (0, 1/2, 1/2)": [36, 36, 51, 51, 56, 56, 67, 67, 84, 84, 86, 86, 96, 96, 103, 103, 104, 104, 114, 114, 121, 121, 134, 134, 146, 146, 168, 168, 182, 182], "q = (1/2, 0, 1/2)": [43, 43, 53, 53, 55, 55, 65, 65, 81, 81, 90, 90, 94, 94, 102, 102, 108, 108, 112, 112, 125, 125, 133, 133, 146, 146, 173, 173, 178, 178]}, "dispersion_cm-1": {"(ζ, 0, 0)": {"ζ = 0": [0, 0, 0, 50, 58, 69, 69, 74, 75, 81, 90, 92, 98, 98, 99, 104, 106, 106, 118, 118, 123, 129, 138, 140, 142, 143, 146, 170, 175, 190], "ζ = 1/2*": [28, 32, 46, 49, 64, 65, 70, 70, 75, 81, 83, 87, 96, 100, 100, 102, 105, 111, 120, 121, 124, 126, 128, 139, 141, 144, 147, 171, 173, 195], "ζ = 1": [17, 21, 29, 51, 61, 65, 68, 69, 71, 84, 89, 96, 98, 99, 100, 100, 102, 105, 118, 121, 125, 127, 131, 137, 140, 141, 147, 169, 182, 190]}, "(0, ζ, 0)": {"ζ = 0": [0, 0, 0, 50, 58, 69, 70, 74, 75, 81, 90, 92, 93, 98, 102, 104, 106, 106, 118, 118, 120, 123, 138, 140, 142, 144, 146, 165, 184, 190], "ζ = 1/2*": [12, 15, 38, 40, 60, 68, 69, 69, 72, 86, 86, 94, 96, 98, 101, 102, 106, 106, 117, 120, 122, 124, 135, 137, 142, 144, 147, 167, 183, 190], "ζ = 1": [17, 21, 29, 51, 61, 65, 68, 69, 71, 84, 89, 96, 98, 99, 100, 100, 102, 105, 118, 121, 125, 127, 131, 137, 140, 141, 147, 169, 182, 190]}, "(0, 0, ζ)": {"ζ = 0": [0, 0, 0, 50, 58, 69, 69, 74, 75, 81, 90, 92, 93, 99, 104, 106, 106, 106, 118, 118, 120, 123, 129, 138, 140, 142, 165, 170, 185, 190], "ζ = 1/2*": [30, 35, 48, 51, 58, 62, 66, 68, 81, 82, 86, 89, 94, 98, 100, 103, 105, 111, 114, 114, 116, 120, 134, 138, 146, 146, 166, 171, 178, 184], "ζ = 1": [17, 21, 29, 51, 61, 65, 68, 69, 71, 84, 89, 96, 98, 99, 100, 100, 102, 105, 118, 121, 125, 127, 131, 137, 140, 141, 147, 169, 182, 190]}}, "density_of_states": {"bin_width_cm-1": 10, "percent_of_modes": [0, 1, 2, 4, 5, 6, 6, 6, 9, 8, 13, 7, 9, 4, 7, 1, 4, 5, 3, 1]}, "mean_frequency_cm-1": 103, "mean_frequency_by_element_cm-1": {"K": 105, "Zn": 132, "Te": 87}, "debye_temperature_of_the_mean_frequency_K": 197, "widest_gap_cm-1": 0, "zero_point_energy_meV_per_atom": 19.1, "vibrational_free_energy_meV_per_atom": {"50 K": 18, "100 K": 10, "200 K": -19, "298 K": -61, "600 K": -232, "1000 K": -519}, "vibrational_entropy_J_per_K_mol_atoms": {"50 K": 8.2, "100 K": 20.1, "200 K": 35.6, "298 K": 45.2, "600 K": 62.4, "1000 K": 75.1}, "isochoric_heat_capacity_J_per_K_mol_atoms": {"50 K": 13.1, "100 K": 20.5, "200 K": 23.7, "298 K": 24.4, "600 K": 24.8, "1000 K": 24.9}, "isochoric_specific_heat_at_298_K_J_per_g_K": 0.305, "mean_on_site_force_constant_N_per_m": {"K": 27, "Zn": 76, "Te": 70}, "rms_displacement_along_one_axis_at_298_K_Å": {"K": 0.165, "Zn": 0.139, "Te": 0.141}, "rms_displacement_along_one_axis_at_0_K_Å": {"K": 0.068, "Zn": 0.051, "Te": 0.045}, "rms_displacement_by_axis_at_298_K_Å": {"K": {"a": 0.165, "b": 0.163, "c": 0.166}, "Zn": {"a": 0.142, "b": 0.145, "c": 0.13}, "Te": {"a": 0.148, "b": 0.143, "c": 0.131}}}, "ground_state": {"method": "r²SCAN+rVV10", "program": "dft", "energy_above_hull_meV_per_atom": 0, "magnetic_order": "none"}, "notes_on_the_results": {"notes": ["The optical frequencies at Γ are without the shift of the longitudinal modes, which takes none above the highest.", "The zone's boundary is listed only where a wave doubles the cell. The softest mode there has 65% of its kinetic energy on Te, 18% on Zn and 17% on K, and moves the atoms mostly along c.", "The spectrum has no gap wider than 6 cm⁻¹."]}, "run_times": {"this_property": ["r²SCAN+rVV10 single point, 42 runs: from 23 s (10 atoms, 128 k-points) to 5.2 min (20 atoms, 64 k-points) on 4 vCPUs, summing to 60 min.", "r²SCAN DFPT permittivity and Born charges with their ground state (10 atoms, 48 k-points, further k-points of its own for the field's response): 22 s on 4 vCPUs (Intel Xeon 6975P-C).", "phonopy, phonon spectrum and thermal properties from given force constants (10 atoms): 4 s on 4 vCPUs (AMD EPYC).", "phonopy, phonon density of states from given force constants (10 atoms): 2 s on 4 vCPUs (AMD EPYC).", "phonopy, phonon dispersion from given force constants (10 atoms): 2 s on 4 vCPUs (AMD EPYC).", "Together these used 4.1 vCPU-hours."]}}